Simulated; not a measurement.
{"formula": "SrAuIn6", "space_group": "P4/mmm", "property": "orbital make-up of the electronic states", "method": {"name": "r²SCAN, with Löwdin's projections of the states", "program": "our DFT code", "known_error": "In our tests on 61 crystals, our DFT code and VASP agreed within 0.05 eV on a centre and 1 point on a share nine times in ten, but another choice of orbitals often changes a share by 10 to 60% of itself, and typically moves a centre by 0.1 eV, or by 0.3 for an early metal's d and 0.7 for a metal's p."}, "notes": ["Our DFT code projects the states on free atoms' orbitals, made orthogonal by Löwdin's method, and our own script averages over energy, so counts and shares are approximate.", "A shell's centre is the mean energy of the middle 80% of its filled states, over all its element's atoms, and its marks are the means around their 10% and 90% points. Its count includes its share of the bonds, so a formally empty shell has one too.", "Energies are from the Fermi level, and states are counted down to −12 eV, or −17 for In 5s and In 5p. A shell may have gaps between its marks, so its centre is a mean and needn't be a level. Weight in a distant band can pull a mark far out, and the centre too.", "Densities of states are of both spins, and are converged to about 5%, except beside narrow peaks and in dips. Those at the Fermi level are averaged over about 0.1 eV, so beside a steep edge they take in its tail.", "The rest of the states lies in shells that aren't named, such as most elements' outer s, or in no orbital, as between the atoms. Most metals' empty p shells aren't projected on, so their neighbours' counts and shares take in part of that weight.", "The empty d shell of Sr is projected on for the shares, and not for the counts.", "The d shell of Sr is wide enough to take in part of the neighbours' states, so its weight at the Fermi level can be too high.", "These states are calculated without spin–orbit coupling, which would split Au 5d and In 5p."], "values": {"filled_shells": {"Au 5d": {"electrons_per_atom": 9.6, "centre_eV": -5.28, "lower_mark_eV": -6.2, "upper_mark_eV": -4.1}, "In 5s": {"electrons_per_atom": 1.1, "centre_eV": -5.86, "lower_mark_eV": -8.8, "upper_mark_eV": -1.8}, "In 5p": {"electrons_per_atom": 2.2, "centre_eV": -3.26, "lower_mark_eV": -7.4, "upper_mark_eV": -0.7}}, "states_at_the_fermi_level_per_eV_per_atom": 0.32, "mean_states_per_eV_per_atom_in_ranges_from_the_fermi_level": {"−1.5 to 0 eV": 0.36, "−0.3 to 0 eV": 0.32, "0 to 0.3 eV": 0.28, "0 to 1.5 eV": 0.39}, "shares_at_the_fermi_level_percent": {"In 5p": 62, "In 5s": 20, "Sr 4d": 10, "Au 5d": 2, "the rest": 6}, "states_at_the_fermi_level_per_eV_per_atom_of_its_element": {"Sr 4d": 0.26, "Au 5d": 0.062, "In 5s": 0.083, "In 5p": 0.26}}, "structure": {"cell": {"a": 4.859, "c": 9.129}, "sites": [["Sr", "1a", 0, 0, 0], ["Au", "1b", 0, 0, 0.5], ["In", "2h", 0.5, 0.5, 0.151], ["In", "4i", 0, 0.5, 0.3314]], "relaxed_in": "r²SCAN", "starting_structure": "a calculated one from the Alexandria database"}, "ground_state": {"method": "r²SCAN", "program": "our DFT code", "energy_above_hull_meV_per_atom": 10, "magnetic_order": "none"}, "notes_on_the_results": {"notes": ["Within 1.5 eV of the Fermi level the density of states, per eV and atom and averaged over about 0.1 eV, is highest (0.59) at +1.10 eV. Within 1.5 eV of the Fermi level it is lowest (0.23) at +0.45 eV."]}, "run_times": {"this_property": ["Our DFT code, r²SCAN single point with density of states, 2 runs (8 atoms, 196 k-points, 1,568-point k-mesh for the density of states): 15 to 17 s each on 16 vCPUs (AMD EPYC).", "Of these, the runs added for the analysis of the shells (methods run: r²SCAN) used 4.0 vCPU-minutes.", "Of these, the runs added for the analysis of the Fermi level (methods run: r²SCAN) used 4.5 vCPU-minutes.", "A calculation may also rest on runs that weren't added for it."]}}